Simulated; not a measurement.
{"material": "amorphous SiO₂/largely crystalline HfO₂ with an oxide layer of 75% Ti and 25% Sr", "family": "dipole layers between amorphous silica and largely crystalline hafnia", "design": {"dopant": "Ti", "codopant": "Sr", "share": 25}, "added_cations_1e14_per_cm2": {"Sr": 1.81, "Ti": 5.44}, "method": "Learned potentials made this structure. NEP89 quenched the two films, and PET-MAD relaxed them, and then, with every mass set to 25 u, melted the middle of the stack at 5000 K, held it at 3200 K for 4.5 ps, cooled it to 1400 K in 9 ps and then to 100 K, and relaxed it. r²SCAN at 500 eV (PAW, Γ point, dipole correction) then relaxed it for up to 12 steps, towards 0.12 eV/Å. Atoms tagged 0 stayed where the potentials put them, and those tagged 2 moved as one body. The undoped stacks' and crystalline oxides' values were calculated beforehand in the DFT code, with the same PAW files. A threshold shift is the vacuum step of a blank, which is the same stack with a layer of HfO₂, less this stack's.", "check_against_measurements": "This method missed its check: for six elements, differences between mean shifts were 0.32 V off, where 0.25 was allowed and predicting no change gives 0.44. That supports a large change's direction, and not its size. The other quantities are unchecked. Measured with Sr alone, in other stacks: the most negative of five caps of unknown dose (Kirsch et al., Applied Physics Letters, 2008), whose shifts were 0.25 to 0.6 V in size (Sivasubramani et al., VLSI Symposium 2007). Measured with Ti alone, in other stacks: about +0.25 V for 1 nm of its oxide (Maeng et al., Applied Physics Letters 96, 082905, 2010).", "limits": "There is no silicon channel, gate metal or fixed charge, and the layer was put at the interface by hand. The potentials have no explicit long-range electrostatics. PET-MAD's energies favour large dipoles more than r²SCAN's do, so it probably exaggerates differences between layers. The slab's free faces can set its gap. The melt's height is fixed by an assumed volume for each oxide, which the added thickness mostly repeats.", "note": "This is one small glass. Its step scatters from glass to glass by 0.6 to 1.2 V, depending on the layer, so only the mean of many is a prediction. A state's shares are as the DFT code divides it among the atoms, and another division would give other shares.", "zero_of_the_shifts": "The blank only adds HfO₂ to HfO₂, which should shift nothing, yet its vacuum step lies 0.26 ± 0.05 V from that of the stack with no layer, for an unknown cause. So the zero of these shifts is unsure by about that much, and those from the blank were mostly more negative than the measured ones.", "threshold_shift_of_all_cells_V": {"mean": -0.443, "standard_error": 0.079, "cells": 128, "mean_from_the_stack_with_no_layer": -0.178}, "r2SCAN": {"vacuum_step_hafnia_less_silica_eV": -1.374, "slab_gap_eV": 3.111, "highest_filled_state_shares": {"O": 0.92, "Si": 0.04, "Hf": 0.01, "Ti": 0.02, "Sr": 0.01}, "lowest_empty_state_shares": {"O": 0.21, "Si": 0.02, "Hf": 0.0, "Ti": 0.77, "Sr": 0.0}, "threshold_shift_V": 0.423, "largest_force_left_eV_per_angstrom": 0.891, "dopants": {"Sr": {"effective_coordination_number": 4.77, "oxygen_bond_angstrom": 2.537, "share_of_its_oxygens_on_Si": 0.27, "share_of_its_oxygens_on_Hf": 0.73}, "Ti": {"effective_coordination_number": 4.37, "oxygen_bond_angstrom": 1.877, "share_of_its_oxygens_on_Si": 0.35, "share_of_its_oxygens_on_Hf": 0.57}}, "Si_O_Si_bridges": 41, "oxygens_on_one_Si": 14, "O_O_bonds": 0}, "structure_from_the_learned_potentials": {"cell_angstrom": [10.5, 10.5, 29.0], "elements": "O O O O Si O O Si O O O Si O O Si O O Si O O O O O O O O O O Si O Si O Si O O Si O Si O O O O Si O Si O O Si O O Si Si Si O O Si O O O O O Si Si O Si Si O Si Si Si O O O O O O O O O O Hf Hf Hf Hf Hf O Hf O O Hf Hf O O O O O O O O Hf O O O Hf Hf O Hf O O Hf Hf O Hf O O Hf O O O O O O Hf O O Hf Hf Hf O O Hf Hf Hf O Hf O O O O O O O O O O Ti O O O Ti Ti O O O O O Sr Ti Ti Ti O Sr O O O O", "tags": "0100001010110000100011001011011001110111011010101010100011111110001101102121212122212111221212222211221212211112222121111221121121112222111112211111111111111111111111", "positions_angstrom": [[1.927, 1.31, 7.716], [6.599, 7.802, 11.085], [3.949, 4.829, 5.945], [0.362, 1.265, 5.595], [1.901, 1.433, 6.083], [4.692, 8.739, 5.461], [2.507, 0.224, 20.009], [2.369, 4.428, 6.075], [3.791, 6.098, 17.734], [0.579, 6.617, 7.519], [3.715, 6.367, 15.052], [5.865, 3.804, 19.153], [9.398, 4.539, 7.296], [5.057, 4.369, 8.146], [8.849, 8.543, 6.141], [2.846, 0.21, 5.569], [10.247, 9.526, 11.859], [0.757, 1.27, 8.833], [10.086, 7.746, 5.42], [2.122, 8.178, 5.94], [9.105, 1.356, 11.627], [8.223, 5.704, 11.903], [7.41, 8.107, 5.508], [7.438, 3.297, 8.521], [5.9, 3.249, 10.739], [5.612, 6.641, 6.755], [3.729, 6.635, 11.799], [2.281, 8.757, 11.385], [5.364, 5.053, 6.715], [10.227, 3.646, 11.952], [6.163, 3.083, 12.376], [6.166, 9.104, 7.579], [8.04, 3.655, 7.044], [2.197, 4.145, 11.012], [0.031, 5.146, 9.622], [9.325, 8.352, 9.223], [9.86, 1.13, 8.028], [9.203, 2.522, 12.762], [5.746, 1.611, 12.968], [0.675, 2.564, 9.764], [2.357, 2.89, 5.522], [8.7, 9.725, 9.849], [7.425, 6.509, 10.744], [6.804, 4.389, 6.234], [5.65, 1.489, 14.649], [1.598, 4.3, 7.531], [4.315, 8.077, 9.669], [5.981, 8.136, 6.271], [7.41, 9.995, 12.051], [1.528, 5.65, 5.32], [6.14, 9.36, 11.266], [9.491, 1.085, 6.441], [6.202, 4.041, 9.322], [8.904, 10.156, 5.989], [3.611, 9.394, 7.767], [0.962, 7.053, 6.002], [5.517, 4.207, 13.354], [0.388, 8.275, 9.61], [8.795, 7.022, 10.003], [1.184, 0.129, 9.872], [6.613, 5.544, 9.774], [8.869, 10.286, 11.391], [3.769, 8.135, 11.214], [8.875, 8.168, 7.715], [4.966, 9.235, 8.658], [0.256, 5.11, 8.034], [4.741, 9.16, 12.056], [1.178, 2.894, 11.268], [3.306, 9.262, 6.167], [0.943, 9.31, 10.741], [5.748, 10.108, 9.839], [8.444, 2.309, 6.221], [2.526, 6.547, 23.618], [2.164, 2.657, 19.151], [2.522, 1.298, 23.621], [0.932, 0.029, 17.968], [6.023, 8.987, 23.676], [5.667, 5.171, 19.944], [4.27, 1.337, 21.666], [6.528, 10.332, 19.879], [9.524, 5.176, 22.146], [4.274, 2.59, 23.25], [0.775, 7.839, 23.248], [9.277, 4.311, 18.285], [7.772, 7.84, 23.248], [10.055, 2.342, 17.546], [0.714, 6.734, 19.514], [9.343, 0.146, 19.882], [7.773, 1.34, 21.665], [0.774, 2.589, 23.249], [0.489, 1.445, 19.395], [2.524, 8.988, 23.68], [1.036, 7.954, 17.772], [0.775, 4.061, 21.86], [0.77, 1.338, 21.664], [2.524, 3.739, 23.678], [9.522, 6.544, 23.618], [7.771, 6.589, 21.663], [2.541, 5.423, 19.982], [2.626, 9.331, 18.257], [6.022, 6.546, 23.618], [9.524, 3.735, 23.671], [9.66, 8.067, 19.463], [2.526, 10.426, 22.151], [9.874, 9.178, 17.566], [6.023, 1.297, 23.621], [6.023, 5.176, 22.147], [0.71, 6.258, 12.311], [6.063, 7.648, 20.048], [7.692, 8.541, 19.864], [3.941, 1.651, 19.532], [7.773, 9.313, 21.86], [6.024, 10.426, 22.15], [9.524, 8.984, 23.671], [6.024, 3.738, 23.675], [7.751, 1.596, 19.543], [4.271, 6.587, 21.661], [7.767, 8.905, 17.848], [5.859, 2.417, 20.063], [9.465, 2.744, 19.832], [6.08, 8.003, 16.182], [4.273, 4.06, 21.861], [4.273, 7.838, 23.248], [7.404, 1.047, 17.585], [2.54, 7.984, 19.769], [7.774, 2.59, 23.249], [5.991, 9.955, 17.297], [4.137, 4.353, 14.977], [4.274, 9.311, 21.861], [2.511, 4.429, 13.65], [2.612, 4.4, 18.132], [4.296, 6.91, 19.593], [9.525, 10.426, 22.148], [0.777, 9.312, 21.862], [2.524, 5.175, 22.148], [7.773, 4.062, 21.859], [4.594, 8.5, 18.197], [7.354, 3.578, 18.586], [2.521, 3.984, 16.208], [9.718, 5.377, 20.009], [8.679, 3.856, 16.209], [9.524, 1.294, 23.621], [0.773, 6.587, 21.664], [0.712, 5.256, 17.925], [9.474, 0.163, 16.143], [4.302, 7.441, 16.384], [9.698, 2.164, 14.233], [4.26, 2.263, 14.993], [2.991, 8.677, 16.264], [7.858, 7.111, 16.32], [7.297, 4.293, 15.094], [8.228, 6.036, 17.67], [5.844, 4.657, 16.042], [5.698, 0.071, 15.419], [9.522, 7.895, 16.047], [4.488, 3.425, 18.354], [1.137, 6.571, 15.718], [9.948, 5.518, 11.286], [2.419, 5.441, 12.228], [8.755, 1.768, 16.224], [4.255, 0.476, 18.0], [1.687, 1.987, 14.685], [1.557, 1.808, 12.318], [7.856, 6.029, 14.851], [7.769, 3.292, 12.775], [7.024, 2.258, 15.15]]}, "structure_after_r2SCAN": {"cell_angstrom": [10.5, 10.5, 29.0], "elements": "O O O O Si O O Si O O O Si O O Si O O Si O O O O O O O O O O Si O Si O Si O O Si O Si O O O O Si O Si O O Si O O Si Si Si O O Si O O O O O Si Si O Si Si O Si Si Si O O O O O O O O O O Hf Hf Hf Hf Hf O Hf O O Hf Hf O O O O O O O O Hf O O O Hf Hf O Hf O O Hf Hf O Hf O O Hf O O O O O O Hf O O Hf Hf Hf O O Hf Hf Hf O Hf O O O O O O O O O O Ti O O O Ti Ti O O O O O Sr Ti Ti Ti O Sr O O O O", "tags": "0100001010110000100011001011011001110111011010101010100011111110001101102121212122212111221212222211221212211112222121111221121121112222111112211111111111111111111111", "positions_angstrom": [[1.927, 1.31, 7.716], [6.627, 7.756, 11.128], [3.949, 4.829, 5.945], [0.362, 1.265, 5.595], [1.901, 1.433, 6.083], [4.692, 8.739, 5.461], [1.807, 0.251, 19.426], [2.369, 4.428, 6.075], [3.005, 6.036, 17.02], [0.579, 6.617, 7.519], [2.906, 6.246, 14.368], [5.111, 3.862, 18.44], [9.398, 4.539, 7.296], [5.057, 4.369, 8.146], [8.849, 8.543, 6.141], [2.846, 0.21, 5.569], [10.225, 9.491, 11.849], [0.757, 1.27, 8.833], [10.086, 7.746, 5.42], [2.122, 8.178, 5.94], [9.132, 1.308, 11.374], [8.362, 5.703, 11.946], [7.41, 8.107, 5.508], [7.438, 3.297, 8.521], [5.556, 3.234, 10.545], [5.612, 6.641, 6.755], [3.748, 6.587, 11.714], [2.277, 8.739, 11.374], [5.364, 5.053, 6.715], [10.045, 3.629, 11.838], [5.877, 3.067, 12.138], [6.166, 9.104, 7.579], [8.04, 3.655, 7.044], [1.714, 4.573, 11.118], [-0.098, 5.193, 9.576], [9.337, 8.317, 9.217], [9.86, 1.13, 8.028], [8.962, 2.508, 12.445], [5.273, 1.651, 12.682], [0.723, 2.638, 9.664], [2.357, 2.89, 5.522], [8.678, 9.676, 9.809], [7.49, 6.47, 10.804], [6.804, 4.389, 6.234], [5.23, 1.545, 14.33], [1.598, 4.3, 7.531], [4.32, 8.057, 9.638], [5.981, 8.136, 6.271], [7.396, 10.01, 12.037], [1.528, 5.65, 5.32], [6.136, 9.31, 11.273], [9.491, 1.085, 6.441], [6.182, 4.042, 9.286], [8.904, 10.156, 5.989], [3.611, 9.394, 7.767], [0.962, 7.053, 6.002], [5.45, 4.234, 13.19], [0.403, 8.267, 9.601], [8.813, 7.035, 10.04], [1.155, 0.137, 9.881], [6.687, 5.475, 9.854], [8.847, 10.239, 11.326], [3.764, 8.091, 11.176], [8.875, 8.168, 7.715], [4.966, 9.235, 8.658], [0.256, 5.11, 8.034], [4.729, 9.104, 12.043], [1.072, 3.06, 11.19], [3.306, 9.262, 6.167], [0.939, 9.308, 10.732], [5.747, 10.079, 9.852], [8.444, 2.309, 6.221], [1.777, 6.609, 23.018], [1.454, 2.718, 18.688], [1.773, 1.36, 23.021], [0.254, 0.141, 17.397], [5.275, 9.049, 23.077], [4.876, 5.189, 19.292], [3.522, 1.399, 21.067], [5.754, 10.359, 19.315], [8.776, 5.238, 21.547], [3.525, 2.653, 22.651], [0.026, 7.901, 22.648], [8.55, 4.389, 17.738], [7.024, 7.902, 22.648], [9.468, 2.454, 17.049], [-0.053, 6.848, 18.951], [8.624, 0.205, 19.244], [7.024, 1.402, 21.066], [0.025, 2.651, 22.649], [-0.26, 1.531, 18.835], [1.776, 9.05, 23.08], [0.277, 8.093, 17.235], [0.027, 4.123, 21.26], [0.021, 1.401, 21.065], [1.775, 3.801, 23.078], [8.774, 6.606, 23.019], [7.022, 6.652, 21.064], [1.813, 5.487, 19.403], [1.89, 9.378, 17.714], [5.273, 6.608, 23.018], [8.775, 3.797, 23.072], [8.907, 8.141, 18.968], [1.777, 10.488, 21.552], [9.125, 9.329, 17.103], [5.275, 1.36, 23.021], [5.275, 5.238, 21.548], [0.632, 6.295, 12.647], [5.258, 7.682, 19.463], [6.917, 8.52, 19.335], [3.211, 1.687, 18.93], [7.025, 9.375, 21.261], [5.275, 10.488, 21.551], [8.776, 9.046, 23.072], [5.276, 3.8, 23.075], [6.996, 1.661, 18.951], [3.523, 6.65, 21.062], [6.996, 8.919, 17.332], [5.079, 2.5, 19.4], [8.7, 2.815, 19.275], [5.273, 8.033, 15.618], [3.525, 4.123, 21.261], [3.525, 7.9, 22.649], [6.693, 1.053, 17.086], [1.805, 8.023, 19.198], [7.025, 2.653, 22.649], [5.283, 9.995, 16.812], [3.555, 4.274, 15.079], [3.525, 9.373, 21.262], [2.751, 3.981, 13.294], [1.725, 4.432, 17.638], [3.536, 6.901, 18.963], [8.777, 10.488, 21.549], [0.029, 9.374, 21.262], [1.775, 5.238, 21.548], [7.024, 4.124, 21.26], [3.796, 8.464, 17.565], [6.63, 3.628, 17.96], [1.699, 3.848, 15.753], [8.991, 5.456, 19.444], [8.206, 4.042, 15.655], [8.775, 1.356, 23.021], [0.024, 6.649, 21.064], [-0.042, 5.392, 17.36], [8.77, 0.223, 15.658], [3.516, 7.472, 15.733], [9.35, 2.159, 13.956], [3.915, 2.29, 14.9], [2.239, 8.704, 15.613], [7.101, 7.258, 15.889], [6.685, 4.54, 14.687], [7.514, 6.154, 17.206], [5.348, 4.901, 15.814], [5.217, 0.063, 14.932], [8.736, 8.06, 15.593], [3.73, 3.481, 17.618], [0.21, 6.749, 15.124], [10.094, 5.546, 11.329], [2.459, 5.581, 12.56], [8.279, 1.912, 15.639], [3.486, 0.483, 17.404], [1.408, 1.744, 14.426], [1.514, 1.895, 12.126], [7.2, 6.245, 14.383], [7.505, 3.117, 12.253], [6.588, 2.355, 14.766]]}, "run_times": ["melt and quench of 2 cells with the learned potential PET-MAD, 64 runs (166 atoms): 2,059 to 6,243 s each on 4 vCPUs (AMD EPYC, Intel Xeon).", "r²SCAN relaxation, 128 runs (166 atoms): 95 to 902 s each on 16 vCPUs (AMD EPYC, Intel Xeon).", "HSE06 single point, 4 runs (166 atoms): 474 to 616 s each on 16 vCPUs (AMD EPYC)."]}